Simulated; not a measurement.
{"formula": "KNaZnP2O7", "space_group": "P2_1/c", "property": "effective masses", "method": {"name": "r²SCAN without spin–orbit coupling or phonons, as the bare bands' conductivity masses, averaged over each edge's carriers at 300 K", "program": "The DFT code and BoltzTraP2 26.3.1", "known_error": "We have no test on bands as narrow as its holes', whose masses depend strongly on the functional, and whose real carriers often hop as small polarons, while in our tests the electrons' masses of 12 semiconductors were 8% off HSE06's."}, "notes": ["A carrier's mass is the harmonic mean over directions.", "The distance to the next band is the least at one k-point, among the states within 0.1 eV of the edge.", "Values are capped at 50 mₑ. A heavier mass is only rough, and the interpolation's noise can make it far too light.", "Coordinates of k are in the reciprocal axes of the conventional cell.", "The remaining notes are on the crystal's structure and ground state.", "The gap in r²SCAN is typically 20 to 30% too narrow, by our tests."], "structure": {"cell": {"a": 7.431, "b": 7.278, "c": 14.47, "beta": 120.21}, "sites": [["K", "4e", 0.0056, 0.206, 0.1018], ["Na", "4e", 0.486, 0.5247, 0.6125], ["Zn", "4e", 0.4489, 0.0198, 0.6205], ["P", "4e", 0.2254, 0.2137, 0.3993], ["P", "4e", 0.2286, 0.7179, 0.2046], ["O", "4e", 0.0089, 0.7052, 0.2028], ["O", "4e", 0.2122, 0.642, 0.6246], ["O", "4e", 0.2398, 0.0541, 0.4714], ["O", "4e", 0.2636, 0.0986, 0.9487], ["O", "4e", 0.2745, 0.5213, 0.1839], ["O", "4e", 0.3585, 0.1817, 0.3471], ["O", "4e", 0.3815, 0.7366, 0.822]], "relaxed_in": "r²SCAN", "starting_structure": "a calculated one from the Materials Project"}, "values": {"electron_mass_mₑ": 0.53, "electron_masses_by_direction_mₑ": {"at 7° from the normal to the bc plane": 0.49, "at 7° from c": 0.55, "along b": 0.57}, "electron_density_of_states_mass_mₑ": 0.53, "effective_density_of_conduction_states_at_300_K_per_cm3": 9.6e+18, "conduction_bottom_at": "Γ", "distance_to_the_next_conduction_band_eV": 0.84, "hole_mass_mₑ": 12, "hole_masses_by_direction_mₑ": {"along b": 4.4, "at 19° from c": 45, "at 19° from the normal to the bc plane": "over 50"}, "hole_density_of_states_mass_mₑ": 14, "effective_density_of_valence_states_at_300_K_per_cm3": 1.3e+21, "valence_top_at": "zone-boundary point k = (0.5, 0.5, 0)", "distance_to_the_next_valence_band_eV": 0.0}, "ground_state": {"method": "r²SCAN", "program": "dft", "energy_above_hull_meV_per_atom": 0, "magnetic_order": "none"}, "notes_on_the_results": {"notes": ["Holes, whose edge lies at the zone-boundary point k = (0.5, 0.5, 0): 4.40 mₑ along b, 45.2 at 19° from c and 140 at 19° from the normal to the bc plane, with a harmonic mean of 11.7. Their density-of-states mass, with all bands and valleys, is 13.8 mₑ. Two bands meet at the edge, to within 5 meV."]}, "run_times": {"this_property": ["r²SCAN single point with band energies, 7 runs (48 atoms, 18 k-points): from 11 s (bands at 1 k-point) to 98 s (bands at 320 k-points) on 16 vCPUs (AMD EPYC), summing to 6.7 min.", "BoltzTraP2, band interpolation and Boltzmann transport (48 atoms, 11 bands, 415 irreducible k-points): 10 s on 4 vCPUs (AMD EPYC).", "Together these used 1.8 vCPU-hours."]}}